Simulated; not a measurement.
{"formula": "NbFePt3", "space_group": "C2/c", "property": "orbital make-up of the electronic states", "method": {"name": "r²SCAN, with Löwdin's projections of the states", "program": "our DFT code", "known_error": "In our tests on 61 crystals, our DFT code and VASP agreed within 0.05 eV on a centre and 1 point on a share nine times in ten, but another choice of orbitals often changes a share by 10 to 60% of itself, and typically moves a centre by 0.1 eV, or by 0.3 for an early metal's d and 0.7 for a metal's p."}, "notes": ["Our DFT code projects the states on free atoms' orbitals, made orthogonal by Löwdin's method, and our own script averages over energy, so counts and shares are approximate.", "A shell's centre is the mean energy of the middle 80% of its filled states, over all its element's atoms, and its marks are the means around their 10% and 90% points. Its count includes its share of the bonds, so a formally empty shell has one too.", "Energies are from the Fermi level, and states are counted down to −12 eV, or −17 for Nb 4d. A shell may have gaps between its marks, so its centre is a mean and needn't be a level. Weight in a distant band can pull a mark far out, and the centre too.", "Densities of states are of both spins, and are converged to about 5%, except beside narrow peaks and in dips. Those at the Fermi level are averaged over about 0.1 eV, so beside a steep edge they take in its tail.", "The rest of the states lies in shells that aren't named, such as most elements' outer s, or in no orbital, as between the atoms. Most metals' empty p shells aren't projected on, so their neighbours' counts and shares take in part of that weight.", "These states are calculated without spin–orbit coupling, which would split Pt 5d.", "The remaining notes are on the crystal's structure and ground state.", "r²SCAN puts the magnetic metals Cr, Fe and Co too low in energy beside many of their compounds, so one that has been made can seem unstable, most of all where that element is among its competing phases.", "r²SCAN can give a metal moments that are too large, or that the real one lacks, and can choose the wrong order."], "values": {"filled_shells": {"Nb 4d": {"electrons_per_atom": 4.2, "centre_eV": -3.21, "lower_mark_eV": -6.3, "upper_mark_eV": -0.5}, "Fe 3d": {"electrons_per_atom": 6.5, "centre_eV": -3.25, "lower_mark_eV": -5.4, "upper_mark_eV": -0.8}, "Pt 5d": {"electrons_per_atom": 8.9, "centre_eV": -3.87, "lower_mark_eV": -6.1, "upper_mark_eV": -1.5}}, "states_at_the_fermi_level_per_eV_per_atom": 0.57, "mean_states_per_eV_per_atom_in_ranges_from_the_fermi_level": {"−1.5 to 0 eV": 0.77, "−0.3 to 0 eV": 0.59, "0 to 0.3 eV": 0.57, "0 to 1.5 eV": 0.7}, "shares_at_the_fermi_level_percent": {"Pt 5d": 30, "Fe 3d": 28, "Nb 4d": 27, "the rest": 15}, "states_at_the_fermi_level_per_eV_per_atom_of_its_element": {"Nb 4d": 0.75, "Fe 3d": 0.8, "Pt 5d": 0.28}}, "structure": {"cell": {"a": 4.781, "b": 14.087, "c": 4.771, "beta": 109.28}, "sites": [["Nb", "4e", 0, 0.1469, 0.25], ["Fe", "4e", 0, 0.3571, 0.25], ["Pt", "4e", 0, 0.5543, 0.25], ["Pt", "4e", 0, 0.7497, 0.25], ["Pt", "4e", 0, 0.9465, 0.25]], "relaxed_in": "r²SCAN", "starting_structure": "a calculated one from the Alexandria database"}, "ground_state": {"method": "r²SCAN", "program": "our DFT code", "energy_above_hull_meV_per_atom": 55, "magnetic_order": "ferromagnetic"}, "notes_on_the_results": {"notes": ["Within 1.5 eV of the Fermi level the density of states, per eV and atom and averaged over about 0.1 eV, is highest (0.95) at +1.40 eV. Within 1.5 eV of the Fermi level it is lowest (0.47) at +0.50 eV."]}, "run_times": {"this_property": ["Our DFT code, r²SCAN single point with density of states (10 atoms, 8×8×8 k-mesh, 15×15×15 k-mesh for the density of states, spin-polarised): 2.5 min on 16 vCPUs (AMD EPYC)."]}}